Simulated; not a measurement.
{"formula": "Y8C3NS4", "space_group": "R-3m", "property": "electric field gradients and quadrupole couplings", "method": {"name": "r²SCAN", "program": "dft", "known_error": "In our tests on 74 crystals, 83 quadrupole couplings of various elements lay typically 10% from the measured ones, and within 25% four times in five, though small ones can be far off."}, "notes": ["The gradients are for atoms at rest. Vzz is the tensor's principal value of largest size. A coupling is the size of eQVzz/h, for the isotope's tabulated quadrupole moment Q (Stone, IAEA, INDC(NDS)-0833, 2021). A site's number counts its element's sites in the structure's order.", "At Y1, Y2, C, S1 and S2, a coarser mesh of k-points may change the gradient by up to a quarter, or by 0.04 × 10²¹ V/m² where it is small."], "values": {"sites": {"Y1": {"Vzz_1e21_V_per_m2": 0.81, "asymmetry": 0.0}, "Y2": {"Vzz_1e21_V_per_m2": 3.6, "asymmetry": 0.36}, "C": {"Vzz_1e21_V_per_m2": 0.32, "asymmetry": 0.52}, "N": {"Vzz_1e21_V_per_m2": 0.34, "asymmetry": 0.0, "Vzz_axis": "along c", "isotope": "14N", "quadrupole_coupling_size_MHz": 0.169, "highest_NQR_line_MHz": 0.126}, "S1": {"Vzz_1e21_V_per_m2": 0.88, "asymmetry": 0.0, "isotope": "33S", "quadrupole_coupling_size_MHz": 1.48, "highest_NQR_line_MHz": 0.739}, "S2": {"Vzz_1e21_V_per_m2": 1.3, "asymmetry": 0.25, "isotope": "33S", "quadrupole_coupling_size_MHz": 2.18, "highest_NQR_line_MHz": 1.1}}}, "structure": {"cell": {"a": 7.39, "c": 18.93}, "sites": [["Y", "6c", 0, 0, 0.2381], ["Y", "18h", 0.1661, 0.8339, 0.0963], ["C", "9d", 0.5, 0, 0.5], ["N", "3b", 0, 0, 0.5], ["S", "3a", 0, 0, 0], ["S", "9e", 0.5, 0, 0]], "relaxed_in": "r²SCAN", "starting_structure": "a calculated one from the Alexandria database"}, "ground_state": {"method": "r²SCAN", "program": "dft", "energy_above_hull_meV_per_atom": 0, "magnetic_order": "none"}, "notes_on_the_results": {"notes": ["By Löwdin's projections, N's p orbital along the axis of Vzz holds 1.43 electrons, and the two across it 1.43 each on average. These counts move charge from anions to cations, so they compare only between sites with like neighbours, and to about 0.03 electron. In our tests an imbalance of under 0.2 electron followed the gradient poorly."]}, "run_times": {"this_property": ["r²SCAN single point with electric field gradients, 2 runs (16 atoms): 7 s (7×7×7 k-mesh) and 11 s (9×9×9 k-mesh) on 16 vCPUs (AMD EPYC).", "r²SCAN single point (16 atoms, 9×9×9 k-mesh): 18 s on 16 vCPUs (AMD EPYC).", "Together these used 9.6 vCPU-minutes."]}}